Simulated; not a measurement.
{"subject": "Diffusion of N along the Σ7 (111) twist boundary of Cu (fcc)", "series": ["Solutes and the host's own atoms diffusing along the Σ7 (111) twist boundary of Cu (fcc), in which the moving element changes", "Diffusion of N along grain boundaries of Cu (fcc), in which the boundary changes", "Diffusion of N along the Σ7 (111) twist boundary of metals, in which the host changes"], "method": "Plane-wave PAW r²SCAN, at a cutoff of 510 eV, with no spin–orbit coupling, zero-point energy, tunnelling or entropy. The periodic cell has 273 sites and one defect, 11.6 Å from its images. Its size is fixed, as are the atoms at its second boundary, 14.6 Å away on one side and 12.5 Å on the other side. The perfect crystal's cell has 108 sites, and meshes that are about as dense. A learned potential proposed the defect's forms and the hops between them, some of several atoms at once, within about 4.5 Å of the boundary. An optimiser of ours then relaxed on r²SCAN's forces the forms that might be lowest, and the forms and saddles of the lowest routes, aiming at 0.03 eV/Å, on 4 k-points and with a Gaussian smearing of 0.25 eV. Those runs had no spin. Hops in which atoms pass from site to site in a ring round the cell were left out. Each relaxed hop was traced from end to end, in steps that move no atom by more than about 1 Å, so a short one may have no points but its ends and its top. No frequencies were calculated. Each energy is a single point on 20 k-points, with a search for lower electronic states, extrapolated from a smearing of 0.15 eV. There the program solves a few k-points and interpolates to the rest, and the search's trials take a coarser mesh. The other methods are such single points on r²SCAN's deciding structures, on 20 k-points, scaled to their own volume of Cu: PBEsol (480 eV, lengths × 0.9964) and RPBE (480 eV, lengths × 1.0269). Lengths, charges and moments are r²SCAN's. A route is a chain of hops that carries N on without end, at least partly along the named direction, and its migration barrier is its highest point over that defect's lowest form. Each activation energy counts from the lowest state in its own cell, so where the boundary binds the mover it can have a higher one than the crystal and still carry more. An activation energy adds the cost of forming that defect from the lowest state of N in the same cell, with the host's atoms taken from or given to the perfect crystal. N was made to travel only as an interstitial.", "known_errors": "In random cases without a gap, a second search, twice as hard and on another potential, changed the easiest direction's value by 0.03 eV on average (2% of the mean value), and by over 0.1 eV in 4 of 32, and the other direction's by 0.02 eV on average (1% of the mean value), and by over 0.1 eV in 3 of 32. In tests, mostly of metals' grain boundaries, a new search in a cell of about twice the area changed the easiest direction's value by 0.15 eV on average (8% of the mean value), and by over 0.1 eV in 7 of 12, and the other direction's by 0.13 eV on average (6% of the mean value), and by over 0.1 eV in 3 of 11. One ordered boundary or interface at 0 K isn't a real one, which is more disordered and has many routes.", "lab_check": "This sort missed its lab check, of activation energies in metals. Differences between guests in one metal were off by 0.41 eV, or 148% of their measured size. Differences between metals' self-diffusion were off by 0.50 eV, or 54% of their measured size. Most guests' measurements are of the triple product, which includes segregation, and were compared with the route's top over the guest in the perfect crystal. The median of three of our higher-energy boundaries stood for a polycrystal. Each was taken in its easiest direction, though a real polycrystal needs the harder ones too.", "clean_boundary": {"method": "r²SCAN", "crystal": "fcc", "sigma": 7, "disorientation_deg": 38.21, "energy_J_m2": 0.41, "excess_volume_A": 0.11, "work_of_separation_J_m2": 2.73, "roomiest_hole_radius_A": 1.83, "roomiest_hole_radius_in_the_bulk_A": 1.79, "repeat_in_coincidence_cells": 1, "found_by": "A search of 3,445 trials on interatomic potentials, ranked by the learned PET-MAD, varied the grains' slide, the boundary's number of atoms and its repeat, at the crystal's composition. r²SCAN relaxed the lowest candidates, and this is the lowest of those that ended soundly, or the simplest that ties with it. Another form lies within 3% of its energy."}, "doubts": ["Some of these results are doubtful; see the notes after them."], "in_the_perfect_crystal": [{"defect": "N on a site", "searched": {"PET-MAD": {"starts": 5, "forms": 1}, "r²SCAN": {"forms": 1}}, "forms": [{"form": "A", "N": {"neighbours_A": {"Cu": [1.88, 1.89, 1.89, 1.89, 1.98]}, "next_atom_beyond_those_A": 3.03, "Voronoi_volume_A3": 9.6, "from_the_nearest_Cu_site_A": 1.63, "Bader_charge_e": -1.16}, "over_the_lowest_form_eV": {"r²SCAN": 0.0}}], "lowest_form_over_the_lowest_state_of_N_here_eV": {"r²SCAN": 0.8, "PBEsol": 0.87, "RPBE": 0.69}}, {"defect": "N as an interstitial", "searched": {"PET-MAD": {"starts": 23, "forms": 2, "paths": 8}, "r²SCAN": {"forms": 2, "paths": 1, "further_tops_looked_at": 3}}, "forms": [{"form": "A", "N": {"neighbours_A": {"Cu": [1.91, 1.91, 1.91, 1.91, 1.91, 1.92]}, "next_atom_beyond_those_A": 3.14, "Voronoi_volume_A3": 7.0, "Bader_charge_e": -1.26}, "over_the_lowest_form_eV": {"r²SCAN": 0.0}}, {"form": "B", "N": {"neighbours_A": {"Cu": [1.81, 1.81, 1.81, 1.82]}, "next_atom_beyond_those_A": 2.98, "Voronoi_volume_A3": 8.7, "Bader_charge_e": -1.09}, "over_the_lowest_form_eV": {"r²SCAN": 1.08}}], "lowest_form_over_the_lowest_state_of_N_here_eV": {"r²SCAN": 0.0, "PBEsol": 0.0, "RPBE": 0.0}, "main_hops": [{"hop": 1, "between_forms": ["A", "B"], "atoms_that_move_A": [["N", 1.55]], "N_at_the_top": {"neighbours_A": {"Cu": [1.81, 1.81, 1.81, 1.82]}, "next_atom_beyond_those_A": 2.98, "Voronoi_volume_A3": 8.7, "Bader_charge_e": -1.09}, "top": "Its higher end, as no barrier was found between the two.", "top_over_its_two_ends_eV": {"r²SCAN": [1.08, 0.0]}, "top_over_the_lowest_form_eV": {"r²SCAN": 1.08}}], "lowest_route_in_any_direction": {"hops_in_a_repeat": 2, "repeat_A": 2.53, "highest_hop": 1, "migration_barrier_eV": {"r²SCAN": 1.08, "PBEsol": 1.08, "RPBE": 0.86}}}], "at_the_boundary": [{"defect": "N on a site", "searched": {"PET-MAD": {"starts": 44, "forms": 28}, "r²SCAN": {"forms": 7}}, "forms": [{"form": "A", "N": {"height_A": 1.65, "neighbours_A": {"Cu": [1.95, 1.96, 1.96, 1.97, 1.97]}, "next_atom_beyond_those_A": 2.51, "Voronoi_volume_A3": 8.7, "from_the_nearest_Cu_site_A": 1.22, "Bader_charge_e": -1.16}, "host_atoms_well_off_their_sites": 1, "over_the_lowest_form_eV": {"r²SCAN": 0.0}}, {"form": "B", "N": {"height_A": 1.6, "neighbours_A": {"Cu": [1.96, 1.97, 1.97, 1.98, 1.99]}, "next_atom_beyond_those_A": 2.61, "Voronoi_volume_A3": 8.8, "from_the_nearest_Cu_site_A": 1.04, "Bader_charge_e": -1.15}, "host_atoms_well_off_their_sites": 1, "over_the_lowest_form_eV": {"r²SCAN": 0.03}}, {"form": "C", "N": {"height_A": 1.59, "neighbours_A": {"Cu": [1.97, 1.97, 1.99, 1.99, 1.99]}, "next_atom_beyond_those_A": 2.67, "Voronoi_volume_A3": 8.9, "from_the_nearest_Cu_site_A": 0.78, "Bader_charge_e": -1.14}, "host_atoms_well_off_their_sites": 1, "over_the_lowest_form_eV": {"r²SCAN": 0.04}}], "lowest_form_over_the_lowest_state_of_N_here_eV": {"r²SCAN": 0.9, "PBEsol": 0.93, "RPBE": 0.79}}, {"defect": "N as an interstitial", "searched": {"PET-MAD": {"starts": 183, "forms": 49, "paths": 442}, "r²SCAN": {"forms": 12, "paths": 15, "further_tops_looked_at": 3}}, "forms": [{"form": "A", "N": {"height_A": 0.01, "neighbours_A": {"Cu": [1.94, 1.94, 1.95, 1.95, 1.95, 1.96]}, "next_atom_beyond_those_A": 3.12, "Voronoi_volume_A3": 7.7, "Bader_charge_e": -1.21}, "over_the_lowest_form_eV": {"r²SCAN": 0.0}}, {"form": "B", "N": {"height_A": 0.01, "neighbours_A": {"Cu": [1.91, 1.91, 1.94, 1.96, 1.97, 1.98]}, "next_atom_beyond_those_A": 3.03, "Voronoi_volume_A3": 7.7, "Bader_charge_e": -1.22}, "over_the_lowest_form_eV": {"r²SCAN": 0.23}}, {"form": "C", "N": {"height_A": 0.01, "neighbours_A": {"Cu": [1.89, 1.9, 1.96, 1.96, 1.99, 1.99]}, "next_atom_beyond_those_A": 3.01, "Voronoi_volume_A3": 7.7, "Bader_charge_e": -1.22}, "over_the_lowest_form_eV": {"r²SCAN": 0.29}}, {"form": "D", "N": {"height_A": 0.01, "neighbours_A": {"Cu": [1.89, 1.89, 1.94, 1.98, 1.99, 2.04]}, "next_atom_beyond_those_A": 2.92, "Voronoi_volume_A3": 7.7, "Bader_charge_e": -1.21}, "over_the_lowest_form_eV": {"r²SCAN": 0.32}}, {"form": "E", "N": {"height_A": 0.03, "neighbours_A": {"Cu": [1.9, 1.91, 1.93, 1.94, 1.97, 2.01]}, "next_atom_beyond_those_A": 3.0, "Voronoi_volume_A3": 7.4, "Bader_charge_e": -1.23}, "over_the_lowest_form_eV": {"r²SCAN": 0.33}}, {"form": "F", "N": {"height_A": 0.02, "neighbours_A": {"Cu": [1.88, 1.89, 1.92, 1.96, 2.01, 2.09]}, "next_atom_beyond_those_A": 2.85, "Voronoi_volume_A3": 7.7, "Bader_charge_e": -1.21}, "over_the_lowest_form_eV": {"r²SCAN": 0.39}}], "lowest_form_over_the_lowest_state_of_N_here_eV": {"r²SCAN": 0.0, "PBEsol": 0.0, "RPBE": 0.0}, "main_hops": [{"hop": 1, "between_forms": ["C", "F"], "atoms_that_move_A": [["N", 1.45]], "N_at_the_top": {"height_A": 0.03, "neighbours_A": {"Cu": [1.85, 1.86, 1.94, 1.95, 1.98]}, "next_atom_beyond_those_A": 2.33, "Voronoi_volume_A3": 7.7, "Bader_charge_e": -1.21}, "top_over_its_two_ends_eV": {"r²SCAN": [0.28, 0.18]}, "top_over_the_lowest_form_eV": {"r²SCAN": 0.57}}, {"hop": 2, "between_forms": ["B", "D"], "atoms_that_move_A": [["N", 1.45]], "N_at_the_top": {"height_A": 0.01, "neighbours_A": {"Cu": [1.85, 1.86, 1.92, 1.93, 2.12, 2.18]}, "next_atom_beyond_those_A": 2.73, "Voronoi_volume_A3": 7.7, "Bader_charge_e": -1.21}, "top_over_its_two_ends_eV": {"r²SCAN": [0.35, 0.26]}, "top_over_the_lowest_form_eV": {"r²SCAN": 0.58}}, {"hop": 3, "between_forms": ["A", "C"], "atoms_that_move_A": [["N", 1.41]], "N_at_the_top": {"height_A": 0.02, "neighbours_A": {"Cu": [1.86, 1.87, 1.9, 1.9]}, "next_atom_beyond_those_A": 2.37, "Voronoi_volume_A3": 7.9, "Bader_charge_e": -1.2}, "top_over_its_two_ends_eV": {"r²SCAN": [0.59, 0.3]}, "top_over_the_lowest_form_eV": {"r²SCAN": 0.59}}, {"hop": 4, "between_forms": ["D", "E"], "atoms_that_move_A": [["N", 2.04]], "N_at_the_top": {"height_A": 0.0, "neighbours_A": {"Cu": [1.84, 1.85, 1.95, 1.97, 2.02]}, "next_atom_beyond_those_A": 2.44, "Voronoi_volume_A3": 7.7, "Bader_charge_e": -1.21}, "top_over_its_two_ends_eV": {"r²SCAN": [0.58, 0.57]}, "top_over_the_lowest_form_eV": {"r²SCAN": 0.9}}], "lowest_route_along_[3-2-1]": {"hops_in_a_repeat": 6, "repeat_A": {"[3-2-1]": 3.34, "[14-5]": 5.79}, "highest_hop": 4, "migration_barrier_eV": {"r²SCAN": 0.9, "PBEsol": 0.91, "RPBE": 0.78}}, "lowest_route_along_[14-5]": {"hops_in_a_repeat": 6, "repeat_A": {"[3-2-1]": 3.34, "[14-5]": 5.79}, "highest_hop": 4, "migration_barrier_eV": {"r²SCAN": 0.9, "PBEsol": 0.91, "RPBE": 0.78}}}], "result": {"in the perfect crystal": {"carried_in_r²SCAN_by": "N as an interstitial", "activation_energy_eV": {"r²SCAN": 1.08, "PBEsol": 1.08, "RPBE": 0.86}}, "along [3-2-1]": {"carried_in_r²SCAN_by": "N as an interstitial", "activation_energy_eV": {"r²SCAN": 0.9, "PBEsol": 0.91, "RPBE": 0.78}}, "along [14-5]": {"carried_in_r²SCAN_by": "N as an interstitial", "activation_energy_eV": {"r²SCAN": 0.9, "PBEsol": 0.91, "RPBE": 0.78}}, "segregation_energy_eV_negative_if_bound": {"r²SCAN": -0.66, "PBEsol": -0.66, "RPBE": -0.54}, "easiest_top_over_the_lowest_state_in_the_perfect_crystal_eV": {"r²SCAN": 0.24, "PBEsol": 0.25, "RPBE": 0.25}, "easiest_direction_less_the_perfect_crystal_eV": {"r²SCAN": -0.18, "PBEsol": -0.17, "RPBE": -0.08}, "agreement": "The methods agree on the sign. In r²SCAN, PBEsol and RPBE the activation energy is lower along the boundary. They span 0.10 eV, or 56% of the largest.", "with_the_segregation_energy_counted": {"about": "That difference plus the segregation energy is the change in the activation energy of the flux of N, while it's dilute and in equilibrium with the perfect crystal. A strongly bound one soon fills its sites, and then gains less.", "easiest_direction_less_the_perfect_crystal_eV": {"r²SCAN": -0.84, "PBEsol": -0.83, "RPBE": -0.62}, "agreement": "The methods agree on the sign. In r²SCAN, PBEsol and RPBE that flux has a lower activation energy along the boundary. They span 0.22 eV, or 26% of the largest."}, "log10_rates": {"about": "The common logarithm of (kT/h) exp(−E/kT), per second, with that activation energy as E. The prefactor is assumed, and entropies and correlation are left out, so it may be off by a few powers of ten.", "at_100_C": {"easiest direction": {"r²SCAN": 0.7, "PBEsol": 0.6, "RPBE": 2.4, "spread": 1.8}, "perfect crystal": {"r²SCAN": -1.7, "PBEsol": -1.7, "RPBE": 1.3, "spread": 3.0}}, "at_400_C": {"easiest direction": {"r²SCAN": 6.4, "PBEsol": 6.3, "RPBE": 7.3, "spread": 1.0}, "perfect crystal": {"r²SCAN": 5.1, "PBEsol": 5.1, "RPBE": 6.7, "spread": 1.6}}}}, "structures": {"of": "N as an interstitial, at the boundary, relaxed in r²SCAN", "cell_A": [[10.0342, 5.7932, 0.0], [-10.0342, 5.7932, 0.0], [0.9193, 1.8469, 27.0566]], "boundary_at_z_A": 13.53, "symbols": "Cu Cu Cu Cu Cu Cu Cu Cu Cu Cu Cu Cu Cu Cu Cu Cu Cu Cu Cu Cu Cu Cu Cu Cu Cu Cu Cu Cu Cu Cu Cu Cu Cu Cu Cu Cu Cu Cu Cu Cu Cu Cu Cu Cu Cu Cu Cu Cu Cu Cu Cu Cu Cu Cu Cu Cu Cu Cu Cu Cu Cu Cu Cu Cu Cu Cu Cu Cu Cu Cu Cu Cu Cu Cu Cu Cu Cu Cu Cu Cu Cu Cu Cu Cu Cu Cu Cu Cu Cu Cu Cu Cu Cu Cu Cu Cu Cu Cu Cu Cu Cu Cu Cu Cu Cu Cu Cu Cu Cu Cu Cu Cu Cu Cu Cu Cu Cu Cu Cu Cu Cu Cu Cu Cu Cu Cu Cu Cu Cu Cu Cu Cu Cu Cu Cu Cu Cu Cu Cu Cu Cu Cu Cu Cu Cu Cu Cu Cu Cu Cu Cu Cu Cu Cu Cu Cu Cu Cu Cu Cu Cu Cu Cu Cu Cu Cu Cu Cu Cu Cu Cu Cu Cu Cu Cu Cu Cu Cu Cu Cu Cu Cu Cu Cu Cu Cu Cu Cu Cu Cu Cu Cu Cu Cu Cu Cu Cu Cu Cu Cu Cu Cu Cu Cu Cu Cu Cu Cu Cu Cu Cu Cu Cu Cu Cu Cu Cu Cu Cu Cu Cu Cu Cu Cu Cu Cu Cu Cu Cu Cu Cu Cu Cu Cu Cu Cu Cu Cu Cu Cu Cu Cu Cu Cu Cu Cu Cu Cu Cu Cu Cu Cu Cu Cu Cu Cu Cu Cu Cu Cu Cu Cu Cu Cu Cu Cu Cu Cu Cu Cu Cu Cu Cu N", "lowest_form_A": [[2.63, 9.51, 0.02], [-1.21, 6.23, 0.03], [-1.62, 8.68, 0.04], [0.7, 7.83, 0.04], [3.05, 7.07, 0.09], [0.29, 10.39, 0.09], [4.54, 11.11, 0.11], [2.14, 7.75, 24.89], [0.64, 11.78, 24.91], [4.57, 8.46, 24.91], [4.97, 11.02, 24.96], [2.66, 10.17, 24.96], [3.07, 12.63, 24.96], [0.22, 9.35, 24.98], [5.98, 3.72, 0.02], [2.14, 0.43, 0.03], [1.72, 2.89, 0.04], [4.04, 2.04, 0.04], [6.39, 1.28, 0.09], [3.64, 4.6, 0.09], [7.89, 5.32, 0.11], [5.48, 1.95, 24.89], [3.98, 5.99, 24.91], [7.92, 2.67, 24.91], [8.32, 5.23, 24.96], [6.0, 4.37, 24.96], [6.42, 6.84, 24.96], [3.56, 3.55, 24.98], [9.32, 9.51, 0.02], [5.48, 6.23, 0.03], [5.07, 8.68, 0.04], [7.38, 7.83, 0.04], [9.74, 7.07, 0.09], [6.98, 10.39, 0.09], [11.24, 11.11, 0.11], [8.83, 7.75, 24.89], [7.33, 11.78, 24.91], [11.26, 8.46, 24.91], [11.66, 11.02, 24.96], [9.34, 10.17, 24.96], [9.76, 12.63, 24.96], [6.91, 9.35, 24.98], [1.2, 9.23, 2.11], [3.59, 8.43, 2.11], [3.09, 10.9, 2.11], [-0.71, 7.58, 2.12], [-2.63, 5.95, 2.13], [1.67, 6.75, 2.13], [5.51, 10.06, 2.13], [1.67, 10.62, 4.18], [2.15, 8.14, 4.17], [-2.15, 7.32, 4.18], [4.06, 9.8, 4.18], [0.24, 6.48, 4.18], [-0.24, 8.96, 4.18], [5.98, 11.45, 4.19], [2.15, 12.0, 6.24], [2.62, 9.52, 6.24], [3.1, 7.04, 6.23], [-1.68, 8.69, 6.24], [0.23, 10.35, 6.24], [0.71, 7.86, 6.24], [4.54, 11.17, 6.25], [0.71, 11.73, 8.29], [3.1, 10.9, 8.3], [3.57, 8.42, 8.29], [5.49, 10.07, 8.31], [-0.72, 7.59, 8.31], [1.18, 9.25, 8.3], [1.67, 6.77, 8.29], [-2.17, 7.32, 10.36], [1.67, 10.64, 10.35], [5.97, 11.43, 10.36], [4.05, 9.8, 10.36], [3.59, 12.27, 10.37], [-0.26, 8.96, 10.37], [2.12, 8.17, 10.36], [2.14, 12.06, 12.39], [3.01, 7.09, 12.33], [0.29, 10.32, 12.4], [2.64, 9.57, 12.45], [-1.72, 8.69, 12.46], [4.55, 11.16, 12.46], [0.69, 7.88, 12.48], [4.04, 9.88, 14.57], [1.6, 9.05, 14.59], [4.54, 12.37, 14.59], [-0.71, 8.2, 14.6], [-0.3, 10.75, 14.64], [3.57, 7.47, 14.68], [2.12, 11.47, 14.66], [-1.2, 9.59, 16.68], [3.08, 8.8, 16.68], [3.58, 11.26, 16.68], [0.71, 7.94, 16.68], [5.96, 12.1, 16.69], [-1.68, 7.11, 16.69], [1.17, 10.42, 16.7], [4.52, 8.51, 18.75], [5.0, 10.99, 18.74], [2.14, 7.68, 18.75], [2.61, 10.16, 18.75], [3.09, 12.64, 18.75], [0.22, 9.32, 18.75], [0.7, 11.81, 18.76], [3.57, 7.4, 20.81], [4.05, 9.89, 20.81], [4.52, 12.37, 20.81], [1.66, 9.06, 20.82], [2.13, 11.54, 20.82], [-0.74, 8.23, 20.81], [-0.25, 10.71, 20.82], [3.1, 8.79, 22.87], [5.95, 12.1, 22.86], [1.65, 12.91, 22.87], [3.56, 11.27, 22.88], [0.68, 7.96, 22.88], [1.18, 10.42, 22.89], [-1.21, 9.62, 22.89], [4.55, 3.44, 2.11], [6.94, 2.64, 2.11], [6.44, 5.1, 2.11], [2.63, 1.79, 2.12], [0.72, 0.15, 2.13], [5.01, 0.96, 2.13], [8.86, 4.27, 2.13], [5.01, 4.83, 4.17], [5.5, 2.35, 4.18], [1.2, 1.52, 4.18], [7.41, 4.0, 4.18], [3.58, 0.69, 4.18], [3.11, 3.17, 4.18], [9.32, 5.66, 4.18], [5.49, 6.21, 6.23], [5.97, 3.73, 6.24], [6.45, 1.24, 6.24], [1.67, 2.9, 6.24], [3.58, 4.55, 6.24], [4.06, 2.07, 6.24], [7.88, 5.38, 6.24], [4.06, 5.93, 8.28], [6.45, 5.11, 8.3], [6.92, 2.63, 8.31], [8.83, 4.28, 8.3], [2.62, 1.79, 8.3], [4.53, 3.44, 8.3], [5.02, 0.97, 8.31], [1.18, 1.52, 10.35], [5.02, 4.82, 10.34], [9.32, 5.65, 10.35], [7.4, 4.01, 10.37], [6.95, 6.49, 10.36], [3.09, 3.15, 10.37], [5.48, 2.35, 10.38], [5.57, 6.26, 12.34], [6.39, 1.18, 12.41], [3.58, 4.47, 12.36], [6.01, 3.7, 12.44], [1.61, 2.9, 12.46], [7.91, 5.35, 12.46], [4.05, 2.06, 12.48], [7.41, 4.07, 14.57], [4.99, 3.2, 14.61], [7.9, 6.59, 14.59], [2.63, 2.37, 14.6], [3.0, 4.85, 14.71], [6.98, 1.63, 14.64], [5.56, 5.69, 14.72], [2.11, 3.78, 16.69], [6.44, 3.0, 16.68], [6.94, 5.46, 16.69], [4.04, 2.15, 16.69], [9.31, 6.3, 16.7], [1.66, 1.31, 16.7], [4.52, 4.62, 16.72], [7.87, 2.71, 18.74], [8.35, 5.19, 18.75], [5.48, 1.89, 18.74], [5.96, 4.36, 18.76], [6.44, 6.84, 18.76], [3.56, 3.53, 18.76], [4.05, 6.02, 18.77], [6.91, 1.61, 20.81], [7.4, 4.09, 20.82], [7.86, 6.57, 20.82], [5.0, 3.26, 20.82], [5.48, 5.74, 20.82], [2.6, 2.44, 20.82], [3.09, 4.92, 20.82], [6.45, 3.0, 22.86], [9.29, 6.3, 22.87], [5.0, 7.11, 22.87], [6.91, 5.48, 22.88], [4.03, 2.16, 22.88], [4.53, 4.63, 22.89], [2.14, 3.83, 22.89], [7.89, 9.23, 2.11], [10.28, 8.43, 2.11], [9.78, 10.9, 2.11], [5.98, 7.58, 2.12], [4.06, 5.95, 2.13], [8.36, 6.76, 2.13], [12.2, 10.06, 2.13], [8.36, 10.62, 4.18], [8.85, 8.14, 4.18], [4.54, 7.32, 4.18], [10.75, 9.8, 4.18], [6.93, 6.48, 4.18], [6.46, 8.96, 4.18], [12.66, 11.45, 4.18], [8.84, 12.0, 6.24], [9.32, 9.52, 6.24], [9.8, 7.04, 6.24], [5.02, 8.69, 6.24], [6.93, 10.34, 6.24], [7.41, 7.86, 6.24], [11.23, 11.17, 6.24], [7.4, 11.73, 8.3], [9.8, 10.9, 8.3], [10.27, 8.42, 8.3], [12.18, 10.06, 8.3], [5.98, 7.59, 8.29], [7.88, 9.24, 8.31], [8.36, 6.77, 8.3], [4.54, 7.32, 10.33], [8.37, 10.63, 10.36], [12.65, 11.45, 10.33], [10.75, 9.8, 10.37], [10.28, 12.29, 10.37], [6.45, 8.95, 10.37], [8.84, 8.15, 10.37], [8.82, 12.07, 12.39], [9.75, 6.99, 12.4], [6.99, 10.31, 12.41], [9.33, 9.54, 12.45], [5.0, 8.74, 12.43], [11.19, 11.16, 12.44], [7.42, 7.88, 12.48], [10.71, 9.86, 14.57], [8.31, 9.05, 14.59], [11.18, 12.37, 14.61], [6.0, 8.24, 14.61], [6.38, 10.76, 14.64], [10.31, 7.42, 14.65], [8.81, 11.47, 14.66], [5.47, 9.6, 16.67], [9.76, 8.78, 16.68], [10.27, 11.24, 16.68], [7.39, 7.94, 16.68], [12.64, 12.09, 16.71], [5.01, 7.13, 16.72], [7.85, 10.42, 16.7], [11.2, 8.5, 18.75], [11.69, 10.98, 18.76], [8.82, 7.67, 18.75], [9.3, 10.15, 18.75], [9.78, 12.63, 18.75], [6.91, 9.32, 18.75], [7.39, 11.81, 18.75], [10.25, 7.4, 20.81], [10.74, 9.88, 20.82], [11.21, 12.37, 20.81], [8.34, 9.05, 20.81], [8.82, 11.53, 20.81], [5.95, 8.23, 20.82], [6.44, 10.71, 20.82], [9.79, 8.79, 22.86], [12.63, 12.1, 22.87], [8.34, 12.91, 22.87], [10.25, 11.27, 22.88], [7.37, 7.96, 22.88], [7.87, 10.42, 22.89], [5.48, 9.62, 22.89], [4.05, 5.97, 13.52]], "top_of_the_easiest_route_A": [[2.63, 9.51, 0.02], [-1.21, 6.23, 0.03], [-1.62, 8.68, 0.04], [0.7, 7.83, 0.04], [3.05, 7.07, 0.09], [0.29, 10.39, 0.09], [4.54, 11.11, 0.11], [2.14, 7.75, 24.89], [0.64, 11.78, 24.91], [4.57, 8.46, 24.91], [4.97, 11.02, 24.96], [2.66, 10.17, 24.96], [3.07, 12.63, 24.96], [0.22, 9.35, 24.98], [5.98, 3.72, 0.02], [2.14, 0.43, 0.03], [1.72, 2.89, 0.04], [4.04, 2.04, 0.04], [6.39, 1.28, 0.09], [3.64, 4.6, 0.09], [7.89, 5.32, 0.11], [5.48, 1.95, 24.89], [3.98, 5.99, 24.91], [7.92, 2.67, 24.91], [8.32, 5.23, 24.96], [6.0, 4.37, 24.96], [6.42, 6.84, 24.96], [3.56, 3.55, 24.98], [9.32, 9.51, 0.02], [5.48, 6.23, 0.03], [5.07, 8.68, 0.04], [7.38, 7.83, 0.04], [9.74, 7.07, 0.09], [6.98, 10.39, 0.09], [11.24, 11.11, 0.11], [8.83, 7.75, 24.89], [7.33, 11.78, 24.91], [11.26, 8.46, 24.91], [11.66, 11.02, 24.96], [9.34, 10.17, 24.96], [9.76, 12.63, 24.96], [6.91, 9.35, 24.98], [1.25, 9.19, 2.1], [3.64, 8.39, 2.11], [3.14, 10.86, 2.11], [-0.67, 7.54, 2.12], [-2.59, 5.91, 2.13], [1.71, 6.72, 2.13], [5.55, 10.02, 2.13], [1.75, 10.54, 4.17], [2.24, 8.07, 4.18], [-2.07, 7.24, 4.18], [4.14, 9.72, 4.18], [0.31, 6.41, 4.18], [-0.15, 8.89, 4.17], [6.05, 11.38, 4.19], [2.26, 11.89, 6.22], [2.74, 9.41, 6.24], [3.22, 6.93, 6.24], [-1.55, 8.58, 6.24], [0.35, 10.22, 6.23], [0.83, 7.75, 6.24], [4.66, 11.07, 6.25], [0.86, 11.56, 8.26], [3.25, 10.76, 8.31], [3.73, 8.28, 8.31], [5.64, 9.93, 8.31], [-0.56, 7.44, 8.3], [1.34, 9.09, 8.3], [1.82, 6.62, 8.3], [-1.97, 7.14, 10.35], [1.84, 10.41, 10.36], [6.15, 11.27, 10.37], [4.23, 9.64, 10.38], [3.78, 12.12, 10.36], [-0.07, 8.78, 10.37], [2.34, 7.96, 10.38], [2.44, 11.73, 12.37], [3.33, 6.77, 12.41], [0.46, 10.11, 12.45], [2.83, 9.27, 12.46], [-1.54, 8.51, 12.4], [4.78, 10.98, 12.47], [0.91, 7.7, 12.45], [3.87, 9.99, 14.58], [1.47, 9.18, 14.58], [4.32, 12.43, 14.6], [-0.86, 8.36, 14.66], [-0.45, 10.88, 14.58], [3.39, 7.57, 14.63], [1.88, 11.64, 14.66], [-1.37, 9.73, 16.68], [2.93, 8.89, 16.68], [3.41, 11.36, 16.67], [0.55, 8.08, 16.71], [5.81, 12.19, 16.66], [-1.86, 7.27, 16.72], [1.01, 10.53, 16.69], [4.4, 8.59, 18.74], [4.88, 11.07, 18.73], [2.01, 7.76, 18.75], [2.49, 10.24, 18.74], [2.97, 12.72, 18.75], [0.09, 9.42, 18.76], [0.58, 11.89, 18.75], [3.48, 7.46, 20.81], [3.96, 9.94, 20.8], [4.44, 12.42, 20.81], [1.57, 9.11, 20.81], [2.05, 11.59, 20.81], [-0.83, 8.3, 20.84], [-0.34, 10.77, 20.82], [3.06, 8.82, 22.86], [5.9, 12.13, 22.86], [1.61, 12.93, 22.87], [3.52, 11.3, 22.88], [0.64, 7.99, 22.89], [1.14, 10.45, 22.88], [-1.25, 9.65, 22.9], [4.59, 3.4, 2.1], [6.98, 2.6, 2.11], [6.48, 5.07, 2.12], [2.67, 1.75, 2.11], [0.76, 0.12, 2.12], [5.05, 0.92, 2.13], [8.9, 4.23, 2.12], [5.1, 4.76, 4.17], [5.58, 2.27, 4.17], [1.28, 1.45, 4.17], [7.49, 3.93, 4.17], [3.66, 0.61, 4.18], [3.19, 3.1, 4.17], [9.4, 5.58, 4.18], [5.61, 6.1, 6.24], [6.1, 3.62, 6.23], [6.57, 1.14, 6.24], [1.79, 2.79, 6.22], [3.7, 4.45, 6.23], [4.18, 1.96, 6.22], [8.01, 5.28, 6.24], [4.22, 5.79, 8.3], [6.61, 4.97, 8.3], [7.09, 2.48, 8.3], [8.99, 4.13, 8.3], [2.78, 1.65, 8.26], [4.72, 3.32, 8.27], [5.17, 0.83, 8.31], [1.37, 1.28, 10.26], [5.22, 4.67, 10.36], [9.5, 5.46, 10.35], [7.58, 3.85, 10.37], [7.14, 6.33, 10.36], [3.34, 3.0, 10.28], [5.71, 2.18, 10.37], [5.77, 6.06, 12.38], [6.68, 0.97, 12.42], [3.87, 4.36, 12.42], [6.19, 3.52, 12.46], [1.96, 2.52, 12.16], [8.1, 5.2, 12.47], [4.33, 1.9, 12.43], [7.22, 4.21, 14.6], [4.81, 3.37, 14.57], [7.66, 6.64, 14.6], [2.49, 2.51, 14.62], [2.86, 5.07, 14.59], [6.72, 1.82, 14.62], [5.22, 5.82, 14.65], [1.96, 3.92, 16.71], [6.26, 3.11, 16.68], [6.74, 5.57, 16.68], [3.89, 2.24, 16.66], [9.14, 6.4, 16.68], [1.49, 1.44, 16.7], [4.33, 4.72, 16.68], [7.74, 2.81, 18.76], [8.22, 5.28, 18.75], [5.36, 1.96, 18.73], [5.82, 4.45, 18.75], [6.3, 6.92, 18.76], [3.44, 3.61, 18.75], [3.92, 6.09, 18.75], [6.82, 1.66, 20.8], [7.3, 4.16, 20.82], [7.77, 6.63, 20.82], [4.92, 3.31, 20.81], [5.39, 5.8, 20.82], [2.52, 2.49, 20.82], [3.01, 4.97, 20.82], [6.4, 3.03, 22.86], [9.24, 6.34, 22.87], [4.95, 7.14, 22.87], [6.86, 5.5, 22.88], [3.99, 2.19, 22.88], [4.48, 4.66, 22.88], [2.1, 3.86, 22.9], [7.93, 9.2, 2.1], [10.32, 8.39, 2.11], [9.82, 10.86, 2.12], [6.02, 7.55, 2.12], [4.1, 5.91, 2.13], [8.4, 6.72, 2.13], [12.24, 10.03, 2.13], [8.44, 10.55, 4.18], [8.92, 8.07, 4.17], [4.62, 7.24, 4.18], [10.83, 9.72, 4.17], [7.01, 6.41, 4.18], [6.54, 8.89, 4.18], [12.74, 11.38, 4.18], [8.95, 11.89, 6.24], [9.43, 9.41, 6.24], [9.91, 6.93, 6.23], [5.13, 8.58, 6.24], [7.04, 10.24, 6.25], [7.52, 7.76, 6.24], [11.34, 11.07, 6.24], [7.55, 11.58, 8.31], [9.94, 10.76, 8.3], [10.42, 8.27, 8.28], [12.34, 9.93, 8.28], [6.13, 7.45, 8.3], [8.04, 9.1, 8.32], [8.52, 6.62, 8.31], [4.73, 7.15, 10.35], [8.56, 10.44, 10.39], [12.85, 11.26, 10.36], [10.94, 9.62, 10.33], [10.48, 12.1, 10.37], [6.63, 8.8, 10.38], [9.04, 7.97, 10.39], [9.09, 11.85, 12.39], [10.03, 6.72, 12.41], [7.18, 10.14, 12.45], [9.56, 9.28, 12.51], [5.16, 8.51, 12.4], [11.45, 11.01, 12.47], [7.62, 7.72, 12.45], [10.35, 10.17, 14.86], [8.09, 9.17, 14.59], [11.01, 12.5, 14.65], [5.81, 8.29, 14.65], [6.21, 10.85, 14.58], [10.03, 7.6, 14.66], [8.5, 11.73, 14.68], [5.32, 9.7, 16.66], [9.59, 8.88, 16.77], [10.06, 11.44, 16.8], [7.23, 8.03, 16.69], [12.48, 12.19, 16.68], [4.83, 7.22, 16.7], [7.71, 10.53, 16.68], [11.09, 8.58, 18.77], [11.57, 11.07, 18.77], [8.69, 7.75, 18.77], [9.17, 10.24, 18.8], [9.65, 12.76, 18.8], [6.79, 9.41, 18.75], [7.27, 11.89, 18.75], [10.17, 7.46, 20.82], [10.65, 9.94, 20.83], [11.12, 12.43, 20.83], [8.25, 9.11, 20.83], [8.73, 11.6, 20.83], [5.86, 8.29, 20.82], [6.35, 10.77, 20.81], [9.74, 8.82, 22.87], [12.59, 12.13, 22.87], [8.29, 12.94, 22.87], [10.21, 11.3, 22.89], [7.32, 7.99, 22.89], [7.82, 10.45, 22.89], [5.44, 9.65, 22.89], [1.26, 3.56, 13.52]]}, "notes_on_the_results": {"doubts": ["For N as an interstitial, at the boundary: at its highest point in either direction the two sides have sheared by 0.5 Å, which one defect couldn't do to a wide boundary, so that barrier may depend on the cell's width."]}, "run_times": ["search for forms and paths on the learned potential PET-MAD, 20 runs (108 to 274 atoms): 3 to 997 s each on 8 vCPUs (AMD EPYC, AMD EPYC 9755, Intel Xeon).", "search for forms and paths on the learned potential PET-MAD (274 atoms): 10,093 s on 16 vCPUs (AMD EPYC 9755).", "force constants on the learned potential PET-MAD, from which DFT's optimiser starts, 17 runs (273 to 274 atoms): 122 to 461 s each on 8 vCPUs (AMD EPYC 9755).", "r²SCAN relaxations of forms, paths and saddles in the DFT code, 19 runs (273 to 274 atoms): 16 to 175 s each on one H100.", "r²SCAN single point, with a search for lower electronic states, in the DFT code, 17 runs (108 to 274 atoms): 39 to 106 s each on one H100.", "PBEsol stresses of the perfect crystal, for its lattice, in the DFT code (1 atoms): 4 s on 16 vCPUs (AMD EPYC).", "PBEsol single point, with a search for lower electronic states, in the DFT code, 9 runs (108 to 274 atoms): 23 to 71 s each on one H100.", "RPBE stresses of the perfect crystal, for its lattice, in the DFT code (1 atoms): 5 s on 16 vCPUs (AMD EPYC).", "RPBE single point, with a search for lower electronic states, in the DFT code, 9 runs (108 to 274 atoms): 25 to 65 s each on one H100.", "r²SCAN single point, with a search for lower electronic states, in the DFT code (273 atoms): 1,623 s on 32 vCPUs (AMD EPYC).", "r²SCAN relaxations of forms, paths and saddles in the DFT code, 5 runs (108 to 109 atoms): 190 to 2,265 s each on 8 vCPUs (AMD EPYC 9755).", "r²SCAN single point, with a search for lower electronic states, in the DFT code (108 atoms): 481 s on 16 vCPUs (AMD EPYC)."]}